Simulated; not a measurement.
{"formula": "Ba6AuZn2N", "space_group": "P2_1/c", "property": "magnetic ground state among collinear orders", "method": {"name": "r²SCAN", "program": "dft", "known_error": "On metals with no moment on V to Ni or in an f shell in our tests, it told rightly whether a magnet has a net moment or is an antiferromagnet in 4 of 7, gave moments to 7 of 18 that have no magnetic order, and made weak magnets' moments several times too large. Its competing phases and elements may have used any of our builds. Put on one zero, their energies agreed within 0.13 meV per atom in nine of ten, but about one magnetic run in fifty ended in another state."}, "notes": ["The moments are spins alone, and a site's is that within a sphere whose radius is about 0.4 of its atom's shortest bond.", "The values with spin–orbit coupling rest on a further run, with no atom moved and the spins started along c. All the others leave it out."], "caution": "Some of these results are doubtful; see the notes after them.", "values": {"magnetic_order": "antiferromagnetic", "kind_of_order_is_decided_in_this_method": true, "net_moment_μB_per_formula_unit": 0.0, "site_moments_μB": {"Zn": [0.18, -0.18]}, "with_spin_orbit": {"sizes_of_spin_moments_μB": {"Zn": 0.18}}, "without_it_on_the_same_k_points": {"sizes_of_spin_moments_μB": {"Zn": 0.19}}, "list_of_orders": [{"order": "the ground state's order (spins opposed in none of the Zn–Zn pairs at 5.41 Å, all at 5.95 Å and all at 6.00 Å)", "energy_meV_per_magnetic_atom": -7.0}, {"order": "spins opposed in all of the Zn–Zn pairs at 5.41 Å, all at 5.95 Å and none at 6.00 Å", "energy_meV_per_magnetic_atom": -2.4}, {"order": "spins opposed in all of the Zn–Zn pairs at 5.41 Å, none at 5.95 Å and all at 6.00 Å", "energy_meV_per_magnetic_atom": -0.2}, {"order": "parallel spins (0.1 μB on Zn)", "energy_meV_per_magnetic_atom": 0}]}, "structure": {"cell": {"a": 7.894, "b": 8.504, "c": 13.764, "beta": 123.78}, "sites": [["Ba", "4e", 0.1575, 0.1741, 0.4444], ["Ba", "4e", 0.282, 0.7169, 0.4469], ["Ba", "4e", 0.3834, 0.0256, 0.2726], ["Au", "2a", 0, 0, 0], ["Zn", "4e", 0.212, 0.0878, 0.7487], ["N", "2d", 0.5, 0, 0.5]], "relaxed_in": "r²SCAN", "starting_structure": "a calculated one from the Alexandria database"}, "ground_state": {"method": "r²SCAN", "program": "dft", "energy_above_hull_meV_per_atom": 57}, "notes_on_the_results": {"notes": ["By their coarse meshes of k-points, the list's energies can be several meV off.", "Spins are parallel out to 5.42 Å, and opposed in all of the Zn–Zn pairs at 5.90 Å and in all at 5.98 Å. The spins form alternating (001) layers, 5.7 Å apart. Only some starts reach its moments, and DFT often gives such a metal moments that the real one lacks, so this one's may not be real.", "This is the lowest state found from 14 collinear starts. The list's distances and energies, per Zn, are from rougher runs with fewer k-points, on the structure relaxed from parallel spins. With the two compared states relaxed and with the full k-points, this state lies 8.0 meV per Zn below parallel spins. The list leaves out further states, from +0.3 up."]}}